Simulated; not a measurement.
{"formula": "C2H8Li2N8O8", "space_group": "C2/c", "property": "band gap under pressure", "method": {"name": "r²SCAN+rVV10, from cells of slightly less and more volume with the shape and atoms relaxed, at 0 K", "program": "dft", "known_error": "In our tests of r²SCAN on nine mostly stiff crystals without moments, the gap's dE/d ln V was on average 1.0 eV from the measured one and its dE/dP 7 meV per GPa, though a soft crystal's error per GPa can be many times that."}, "notes": ["Its molecules, chains or layers are only weakly bound to one another, so the modulus, and any slope per GPa, is rough.", "The remaining notes are on the crystal's structure and ground state.", "The gap in r²SCAN+rVV10 is typically 20 to 30% too narrow, by our tests."], "structure": {"cell": {"a": 6.087, "b": 14.626, "c": 11.229, "beta": 101.27}, "sites": [["Li", "8f", 0.0833, 0.0284, 0.1339], ["C", "8f", 0.16, 0.2395, 0.188], ["O", "8f", 0.0934, 0.0892, 0.5404], ["O", "8f", 0.1047, 0.2999, 0.5497], ["O", "8f", 0.1148, 0.4017, 0.8943], ["O", "8f", 0.2241, 0.0097, 0.8147], ["N", "8f", 0.0615, 0.3196, 0.9048], ["N", "8f", 0.0764, 0.1597, 0.216], ["N", "8f", 0.0807, 0.321, 0.2208], ["N", "8f", 0.1672, 0.2483, 0.8711], ["H", "8f", 0.0079, 0.1372, 0.5708], ["H", "8f", 0.1463, 0.4722, 0.6515], ["H", "8f", 0.2186, 0.1215, 0.5169], ["H", "8f", 0.2141, 0.4285, 0.1883]], "relaxed_in": "r²SCAN+rVV10", "starting_structure": "a measured one from the Crystallography Open Database"}, "values": {"gap_slope_with_pressure_meV_per_GPa": -52.5, "gap_slope_with_log_volume_eV": 1.64, "least_direct_gap_slope_with_log_volume_eV": 1.44, "hydrostatic_bulk_modulus_GPa": 31.2}, "ground_state": {"method": "r²SCAN+rVV10", "program": "dft", "energy_above_hull_meV_per_atom": 416, "band_gap_eV": 1.56, "magnetic_order": "none"}, "notes_on_the_results": {"notes": ["With 2% less and more volume (steps of 0.02 in ln V), and the shape and atoms relaxed, the pressure changes by +0.66 and −0.58 GPa, which is a bulk modulus of 31.2 GPa. Each 1% of volume changes a by 0.25%, b by 0.20% and c by 0.46%, and the angles too.", "The r²SCAN+rVV10 gap changes by −34 meV when squeezed and by +32 meV when stretched, so dE/d ln V is 1.64 eV and dE/dP is −52.5 meV per GPa.", "The least direct gap changes by −30 meV when squeezed and by +28 meV when stretched, so its dE/d ln V is 1.44 eV and its dE/dP is −46.1 meV per GPa."]}, "run_times": {"this_property": ["r²SCAN+rVV10 relaxation in a fixed cell, 7 runs (56 atoms, 96 k-points): from 24 s (2 steps) to 87 s (10 steps) on 16 vCPUs (AMD EPYC), summing to 6.3 min.", "r²SCAN+rVV10 single point with band energies, 3 runs (56 atoms, 24 k-points, bands at 51 k-points): 16 to 17 s each on 16 vCPUs (AMD EPYC), summing to 49 s.", "Together these used 1.9 vCPU-hours."]}}